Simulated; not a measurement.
{"formula": "NaLuCl4", "space_group": "Pbcn", "property": "orbital make-up of the electronic states", "method": {"name": "r²SCAN+rVV10, with Löwdin's projections of the states", "program": "our DFT code", "known_error": "In our tests on 61 crystals, our DFT code and VASP agreed within 0.05 eV on a centre and 1 point on a share nine times in ten, but another choice of orbitals often changes a share by 10 to 60% of itself, and typically moves a centre by 0.1 eV, or by 0.3 for an early metal's d and 0.7 for a metal's p."}, "notes": ["Our DFT code projects the states on free atoms' orbitals, made orthogonal by Löwdin's method, and our own script averages over energy, so counts and shares are approximate.", "A shell's centre is the mean energy of the middle 80% of its filled states, over all its element's atoms, and its marks are the means around their 10% and 90% points. Its count includes its share of the bonds, so a formally empty shell has one too.", "Energies are from the valence-band top, and states are counted down to −12 eV, or −17 for Lu 5d and Cl 3p. A shell may have gaps between its marks, so its centre is a mean and needn't be a level. Weight in a distant band can pull a mark far out, and the centre too.", "The shares of the highest filled and the lowest empty state are means over any states that are degenerate with them. Those within 0.3 eV can differ, since a flatter band nearby can outweigh that state.", "The rest of the states lies in shells that aren't named, such as most elements' outer s, or in no orbital, as between the atoms. Most metals' empty p shells aren't projected on, so their neighbours' counts and shares take in part of that weight.", "The d shell of Lu is wide enough to take in part of the neighbours' states, so its weight in the filled states can be too high.", "r²SCAN puts Lu's filled 4f levels too high, so their centre is too shallow.", "These states are calculated without spin–orbit coupling, which would split Lu 4f.", "The remaining notes are on the crystal's structure and ground state.", "The gap of a halide in r²SCAN+rVV10 is typically 25 to 35% too narrow, by our tests."], "values": {"filled_shells": {"Lu 5d": {"electrons_per_atom": 1.7, "centre_eV": null, "lower_mark_eV": null, "upper_mark_eV": -0.9}, "Lu 4f": {"electrons_per_atom": 14.0, "centre_eV": -2.64, "lower_mark_eV": -2.7, "upper_mark_eV": -2.4}, "Cl 3p": {"electrons_per_atom": 5.5, "centre_eV": -1.31, "lower_mark_eV": -2.7, "upper_mark_eV": -0.3}}, "shares_within_0.3_eV_of_the_valence_band_top_percent": {"Cl 3p": 96, "Lu 5d": 2, "Lu 4f": 1, "the rest": 1}, "shares_within_0.3_eV_of_the_conduction_band_bottom_percent": {"Lu 5d": 77, "Cl 3p": 12, "the rest": 11}, "shares_of_the_highest_filled_state_percent": {"Cl 3p": 97, "Lu 5d": 1, "Lu 4f": 1}, "shares_of_the_lowest_empty_state_percent": {"Lu 5d": 76, "Cl 3p": 11, "the rest": 13}}, "structure": {"cell": {"a": 6.1, "b": 15.686, "c": 6.531}, "sites": [["Na", "4c", 0, 0.181, 0.25], ["Lu", "4c", 0, 0.4271, 0.25], ["Cl", "8d", 0.2371, 0.4495, 0.5766], ["Cl", "8d", 0.2437, 0.3162, 0.0969]], "relaxed_in": "r²SCAN+rVV10", "starting_structure": "a calculated one from the Materials Project"}, "ground_state": {"method": "r²SCAN+rVV10", "program": "our DFT code", "energy_above_hull_meV_per_atom": 0, "magnetic_order": "none"}, "notes_on_the_results": {"notes": ["Part of Lu 5d lies far down, among the s bands, which pull its lower mark down to −13.6 eV, and can pull its centre too, which comes out at −3.85 eV, so neither is given as a value."]}, "run_times": {"this_property": ["Our DFT code, r²SCAN+rVV10 single point with density of states (24 atoms, 48 k-points, 324-point k-mesh for the density of states): 60 s on 16 vCPUs (AMD EPYC)."]}}